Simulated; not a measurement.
{"formula": "AsO2", "space_group": "Pnma", "property": "point defect", "of": {"defect": "F on O's site", "site": ["O", "4c", 0.4069, 0.25, 0.4434]}, "method": {"name": "DD-RSH-CAM supercell at one k-point, with the atoms held where r²SCAN+rVV10 left them after a search in PBEsol, and corrected for its size", "program": "VASP 6.6.1, with our DFT code for the band gap and the permittivities, and pydefect 0.10.1 for the correction", "known_error": "Seventeen donors' levels were 0.19 eV from measured ones on average, but the six deeper than 0.1 eV were 0.4 off and the worst 1.7."}, "notes": ["Charges from +1 to −1 were calculated, in a supercell of 96 atoms whose images lie 11.1 Å apart. There, at one mean-value k-point, away from Γ, VASP relaxed 13 defect structures with PBEsol, and then, with r²SCAN+rVV10, the best at each charge that the defect held. A relaxation stops, often at its first step in the second functional, once it is predicted to gain under 4 meV more in the first or 8 meV in the second, and that gain is counted. One that runs out of steps may have up to 50 meV left. The size correction (after Kumagai and Oba) uses a static permittivity of 5.6 to 14.2 by axis. Of three sites it is on the one that is lowest at a charge of +1, by 0.03 and 0.16 eV in PBEsol. Its other charges were started only there, and on another site its levels may differ.", "VASP then ran DD-RSH-CAM on four of the defect's structures and on the perfect cell, with the atoms held. Those are the states that were stable in r²SCAN or might become so, and the hybrid hasn't tested any other charge. The valence-band top is the perfect cell's highest level, moved by r²SCAN's step from its k-point to the true top, and the gap of 7.2 eV is DD-RSH-CAM's by our DFT code. DD-RSH-CAM's share of exact exchange falls from 100% at short range to 28% at long range, which is the inverse of the crystal's electronic permittivity, and is half way between at 0.4 Å.", "Only the nearest neighbours are listed, so longer bonds may be left out.", "In our tests on nine oxides of Zn, Cd or main-group metals, DD-RSH-CAM's gap was always wider than the measured one, by 0.7 eV on average. So this gap may be too wide, and levels may lie nearer one edge or both than is given.", "The remaining notes are on the crystal's structure and ground state.", "The gap in r²SCAN+rVV10 is typically 20 to 30% too narrow, by our tests."], "caution": "Some of these results are doubtful; see the notes after them.", "values": {"host_band_gap_eV": 7.21, "stable_charges": [1, -1], "transition_levels": [{"charges": "+1/-1", "above_valence_band_eV": 3.92, "below_conduction_band_eV": 3.29}]}, "structure": {"cell": {"a": 8.458, "b": 5.242, "c": 7.251}, "sites": [["As", "4c", 0.0722, 0.25, 0.1731], ["As", "4c", 0.2665, 0.25, 0.8044], ["O", "4c", 0.2495, 0.25, 0.0555], ["O", "4c", 0.4069, 0.25, 0.4434], ["O", "8d", 0.0846, 0.5045, 0.321]], "relaxed_in": "r²SCAN+rVV10", "starting_structure": "a measured one from the Crystallography Open Database"}, "ground_state": {"method": "r²SCAN+rVV10", "program": "our DFT code", "energy_above_hull_meV_per_atom": 0, "magnetic_order": "none"}, "notes_on_the_results": {"notes": ["As the Fermi level rises through the gap, the defect's charge goes from +1 to −1. (+1/−1) lies 3.92 eV above the valence-band top and 3.29 eV below the conduction-band bottom. It takes more than one electron at once (negative U), and there the charge 0 lies 0.59 eV higher.", "Counting from the valence-band top, the study from r²SCAN+rVV10's energies, in HSE06's gap of 5.5 eV, has (+1/−1) at 2.72 eV. That puts (+1/−1) 2.81 eV below HSE06's conduction-band bottom.", "At a charge of +1, it has 1 As at 1.72 Å, where O had 1 As at 1.63 Å, and lies 0.3 Å off the site. At a charge of −1, it has 1 As at 1.94 Å, where O had 1 As at 1.63 Å (of which 1 As is now 2.71 Å away), and lies 1.1 Å off the site.", "At a charge of +1, DD-RSH-CAM leaves a force of 1.4 eV/Å, net of any in the perfect cell, on an atom, so that state might gain up to some tenths of an eV by relaxing.", "The remaining notes are on the crystal's structure and ground state.", "Only estimates put some other structures of this formula higher, so one may still be lower. They rest partly on a stored DFT result in ABINIT's r²SCAN, shifted by a fit to the scale of our DFT code's r²SCAN+rVV10, and partly on structures that a learned potential relaxed, and DFT didn't."]}, "run_times": {"this_property": ["Our DFT code, r²SCAN DFPT permittivity and Born charges with their ground state (24 atoms, 36 k-points, further k-points of its own for the field's response): 20 s on 16 vCPUs (AMD EPYC).", "Our DFT code, RPA@r²SCAN dielectric matrix at one q-point with its ground state (24 atoms, 2 k-points, 1,341 empty bands, 150 eV screening cutoff): 34 s on 16 vCPUs (AMD EPYC).", "Our DFT code, DD-RSH-CAM single point (24 atoms, 24 k-points): 84 s on 16 vCPUs (AMD EPYC).", "Our DFT code, DD-RSH-CAM's screened stand-in single point with band energies (24 atoms, 24 k-points, bands at 4 k-points): 1.9 min on 16 vCPUs (AMD EPYC).", "Our DFT code, r²SCAN single point, 2 runs (24 atoms): 12 s (36 k-points) and 29 s (120 k-points) on 4 vCPUs (AMD EPYC).", "Our DFT code, r²SCAN single point with band energies, 3 runs (24 atoms, 36 k-points): from 8 s (bands at 27 k-points) to 12 s (bands at 66 k-points) on 16 vCPUs (AMD EPYC), summing to 31 s.", "Our DFT code, r²SCAN single point with band energies (24 atoms, 64 k-points, bands at 4 k-points): 18 s on 4 vCPUs (AMD EPYC).", "Our DFT code, HSE06 single point with band energies (24 atoms, 24 k-points, bands at 4 k-points): 97 s on 16 vCPUs (AMD EPYC).", "Our DFT code, r²SCAN DFPT Γ-point phonons, permittivity and Born charges with their ground state (24 atoms, 36 k-points, further k-points of its own for the field's response): 63 s on 16 vCPUs (AMD EPYC).", "pydefect, finite-size charge corrections, 25 runs: 2 to 5 s each on 4 vCPUs (AMD EPYC), summing to 75 s.", "Its runs, timed or not, include those on the perfect crystal, and the semilocal search for the defect's structures."]}}